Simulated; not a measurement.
{"formula": "RuAl6", "space_group": "Cmcm", "property": "electric field gradients and quadrupole couplings", "method": {"name": "r²SCAN", "program": "dft", "known_error": "In our tests on 74 crystals, 83 quadrupole couplings of various elements lay typically 10% from the measured ones, and within 25% four times in five, though small ones can be far off."}, "notes": ["The gradients are for atoms at rest. Vzz is the tensor's principal value of largest size. A coupling is the size of eQVzz/h, for the isotope's tabulated quadrupole moment Q (Stone, IAEA, INDC(NDS)-0833, 2021). A site's number counts its element's sites in the structure's order."], "caution": "Some of these results are doubtful; see the notes after them.", "values": {"sites": {"Ru": {"Vzz_1e21_V_per_m2": 2.55, "asymmetry": 0.01, "isotope": "101Ru", "quadrupole_coupling_size_MHz": 28.4, "highest_NQR_line_MHz": 8.52}, "Al1": {"Vzz_1e21_V_per_m2": 2.43, "asymmetry": 0.5, "Vzz_axis": "along b", "isotope": "27Al", "quadrupole_coupling_size_MHz": 8.6, "highest_NQR_line_MHz": 2.47}, "Al2": {"Vzz_1e21_V_per_m2": -2.73, "asymmetry": 0.5, "Vzz_axis": "towards a neighbouring Ru", "isotope": "27Al", "quadrupole_coupling_size_MHz": 9.66, "highest_NQR_line_MHz": 2.77}, "Al3": {"Vzz_1e21_V_per_m2": -3.8, "asymmetry": 0.37, "Vzz_axis": "at 16° to its shortest bond (to Ru)", "isotope": "27Al", "quadrupole_coupling_size_MHz": 13.5, "highest_NQR_line_MHz": 3.94}}}, "structure": {"cell": {"a": 7.465, "b": 6.505, "c": 8.945}, "sites": [["Ru", "4c", 0, 0.0349, 0.25], ["Al", "8e", 0.1806, 0, 0], ["Al", "8f", 0, 0.3577, 0.0988], ["Al", "8g", 0.1805, 0.7007, 0.25]], "relaxed_in": "r²SCAN", "starting_structure": "a calculated one from the Materials Project"}, "ground_state": {"method": "r²SCAN", "program": "dft", "energy_above_hull_meV_per_atom": 0, "magnetic_order": "none"}, "notes_on_the_results": {"notes": ["By Löwdin's projections, Al1's p orbital along the axis of Vzz holds 0.67 electrons, and the two across it 0.77 each on average; Al2's p orbital along the axis of Vzz holds 0.77 electrons, and the two across it 0.67 each on average; Al3's p orbital along the axis of Vzz holds 0.79 electrons, and the two across it 0.61 each on average. These counts move charge from anions to cations, so they compare only between sites with like neighbours, and to about 0.03 electron. So small an imbalance says little about the gradient.", "At Ru, a coarser mesh of k-points may change the gradient by up to a quarter, or by 0.04 × 10²¹ V/m² where it is small."]}, "run_times": {"this_property": ["r²SCAN single point with electric field gradients, 2 runs (14 atoms): 4 s (400 k-points) and 5 s (980 k-points) on 16 vCPUs (AMD EPYC).", "r²SCAN single point (14 atoms, 400 k-points): 10 s on 16 vCPUs (AMD EPYC).", "Together these used 5.1 vCPU-minutes."]}}